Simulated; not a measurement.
{"formula": "Ca2HfZrO6", "space_group": "P2_1/c", "property": "point defect", "of": {"defect": "Zr on Hf's site"}, "method": {"name": "DD-RSH-CAM supercell at one k-point, with the atoms held where r²SCAN left them after a search in PBEsol, and corrected for its size", "program": "VASP 6.6.1, with our DFT code for the band gap and the permittivities, and pydefect 0.10.1 for the correction"}, "notes": ["Charges from +2 to −2 were calculated, in a supercell of 80 atoms whose images lie 11.1 Å apart. There, at one mean-value k-point, away from Γ, VASP relaxed 16 defect structures with PBEsol, and then, with r²SCAN, the best at each charge that the defect held. A relaxation stops, often at its first step in the second functional, once it is predicted to gain under 4 meV more in the first or 8 meV in the second, and that gain is counted. One that runs out of steps may have up to 50 meV left. The size correction (after Kumagai and Oba) uses a static permittivity of 27 to 45 by axis.", "An electron that might trap itself beside it wasn't sought.", "The remaining notes are on the crystal's structure and ground state.", "The gap in r²SCAN is typically 20 to 30% too narrow, by our tests."], "caution": "Some of these results are doubtful; see the notes after them.", "values": {"stable_charges": null, "transition_levels": null}, "structure": {"cell": {"a": 5.567, "b": 5.753, "c": 9.737, "beta": 124.85}, "sites": [["Ca", "4e", 0.2367, 0.051, 0.7501], ["Hf", "2a", 0, 0, 0], ["Zr", "2d", 0.5, 0, 0.5], ["O", "4e", 0.1407, 0.2016, 0.4436], ["O", "4e", 0.2449, 0.6998, 0.444], ["O", "4e", 0.3549, 0.0401, 0.2489]], "relaxed_in": "r²SCAN", "starting_structure": "a calculated one from the Alexandria database"}, "ground_state": {"method": "r²SCAN", "program": "our DFT code", "energy_above_hull_meV_per_atom": 0, "magnetic_order": "none"}, "notes_on_the_results": {"notes": ["VASP then ran DD-RSH-CAM on four of the defect's structures and on the perfect cell, with the atoms held. Those are the states that were stable in r²SCAN or might become so, with any other spin that lay lowest in PBEsol but that neither of the two could hold, and the hybrid hasn't tested any other charge. The valence-band top is the perfect cell's highest level, moved by r²SCAN's step from its k-point to the true top, and the gap of 7.3 eV is DD-RSH-CAM's by our DFT code. These values leave out spin–orbit coupling, which narrows the ground state's gap by 0.03 eV. DD-RSH-CAM's share of exact exchange falls from 100% at short range to 24% at long range, which is the inverse of the crystal's electronic permittivity, and is half way between at 0.3 Å. Where a band edge is made of d levels whose shell isn't full, DD-RSH-CAM's gap can be far too wide: by 1 to 3 eV in the monoxides from MnO to NiO (Liu et al., 2020, J. Phys.: Condens. Matter 32, 015502). In our tests it is 0.7 eV too wide in TiO₂, whose shell is empty, and in LiCoO₂, whose cobalt has no moment, it is 6.5 eV where HSE06 gives 4.2.", "Its levels in DD-RSH-CAM aren't settled, since at a charge of −1 a carrier has a wide orbital, which in so small a cell gains up to 0.4 eV too much by exchange with itself.", "Counting from the valence-band top, the study from r²SCAN's energies, in HSE06's gap of 5.9 eV, has (+2/+1) unsettled at 0.32 eV; (+1/0) at 0.59 eV. That puts (+1/0) 5.27 eV below HSE06's conduction-band bottom. That study's energy at a charge of +1 isn't plain r²SCAN's, whose self-interaction tends to spread a carrier. The trapped hole's energy is taken from its orbital, as calculated in the same structure without that carrier. Not all of that study's levels are settled.", "These further numbers aren't settled. By DD-RSH-CAM's own states, at +2, +1, 0 and −1, the metastable (+1/0) lies 1.33 eV above the valence-band top, (+2/0) lies 1.47 eV above the valence-band top and (0/−1) lies 0.20 eV below the conduction-band bottom. The energy of so spread an electron depends on the cell. At its one k-point, the perfect crystal's lowest empty level lies 0.24 eV above the conduction-band bottom, and the electron gains up to 0.42 eV by exchange with itself."], "on_the_method": {"known_error": "This sort of defect wasn't checked systematically, but donors' levels deeper than 0.1 eV were 0.4 eV from measured ones on average, and anion vacancies' 0.2 eV."}}, "run_times": {"this_property": ["Our DFT code, r²SCAN DFPT permittivity and Born charges with their ground state (20 atoms, 36 k-points, further k-points of its own for the field's response): 23 s on 16 vCPUs (AMD EPYC).", "Our DFT code, RPA@r²SCAN dielectric matrix at one q-point with its ground state (20 atoms, 2 k-points, 1,067 empty bands, 150 eV screening cutoff): 37 s on 16 vCPUs (Intel Xeon).", "Our DFT code, DD-RSH-CAM single point (20 atoms, 24 k-points): 65 s on 16 vCPUs (Intel Xeon).", "Our DFT code, DD-RSH-CAM's screened stand-in single point with band energies (20 atoms, 24 k-points, bands at 3 k-points): 2.8 min on 16 vCPUs (Intel Xeon).", "Our DFT code, r²SCAN single point (20 atoms, 36 k-points): 16 s on 4 vCPUs (Intel Xeon).", "Our DFT code, HSE06 single point with band energies (20 atoms, 24 k-points, bands at 3 k-points): 71 s on 16 vCPUs (AMD EPYC).", "Our DFT code, r²SCAN single point with band energies (20 atoms, 72 k-points, bands at 4 k-points): 28 s on 4 vCPUs (Intel Xeon).", "Our DFT code, r²SCAN DFPT Γ-point phonons, permittivity and Born charges with their ground state (20 atoms, 36 k-points, further k-points of its own for the field's response): 61 s on 16 vCPUs (AMD EPYC).", "pydefect, finite-size charge corrections, 22 runs: 2 to 4 s each on 4 vCPUs (AMD EPYC), summing to 53 s.", "Its runs, timed or not, include those on the perfect crystal, and the semilocal search for the defect's structures."]}}